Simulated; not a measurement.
{"film": "amorphous In–Ga oxide (In:Ga = 3:1)", "defect": "one added H", "method": "Plane-wave PAW DFT in VASP 6.6.1, with the potentials In_d, Ga_d_GW, Zn, O and H, at 450 eV, in a periodic amorphous cell of about 72 metal atoms, made self-consistent at the one k-point (¼, ¼, ¼). Each run begins with a rough one in PBEsol, which in a charged cell gives a BRMIX warning, as it starts from neutral atoms. Every run is a single point at a structure that r²SCAN relaxed in our DFT code, in a cell that a learned potential had quenched. A defect's structure is a minimum from a search about one site. It needn't be the lowest there, nor its charge the stable one. The cell has one defect for about 100 O, and a uniform background cancels any charge. Its O are matched to the perfect film's by the least movement, which also names any vacant site, and a distance from the defect is from the nearest of that site and its H. r²SCAN and LAK are meta-GGAs, and HSE06 is a screened hybrid. A shift is a core electron's binding energy, as XPS sees it, less its element's mean in the perfect cell. An initial-state shift has no hole, and is that of the depth of r²SCAN's 1s level, for the metals too. A shift with the hole comes from the cost in total energy of taking an electron from one atom's O 1s, In 3d, Ga 2p or Zn 2p shell and out of the cell, while the valence electrons relax, without spin, and the atoms and the other core electrons are held. That cost less the 1s level's depth is set against its mean over eight O, or two atoms of that metal, drawn at random from the perfect cell, and the difference is added to the initial-state shift. A defect's cell is aligned with the perfect one on the levels of the half of the atoms that lie furthest from the defect. The atoms described are any hydroxyl's O, the nearest metal to any H on metal and, where electrons are trapped, the nearby metal or pair of metals whose spheres gain most s electrons in r²SCAN. Beside an H, those must also match the metals that hold the electrons in our DFT code. If that leaves no O or no metal, the most changed one is added, which is that within 4 Å whose 1s level the defect moves most, up or down. In, Ga and Zn count as bonded to O within 2.65, 2.35 and 2.5 Å, and to H within 2.45, 2.2 and 2.25, and H to O within 1.3.", "film's_making": "The film is modelled by 8 cubic, periodic and stoichiometric cells of 180 atoms, with no surface and no hydrogen of their own. A learned potential cooled each from a melt, at 10 K/ps from 1,900 to 700 K, at no pressure. r²SCAN relaxed the cells to zero pressure, though a cube keeps a shear stress of about 1 GPa, and aged them: it put a vacancy (neutral, and +2) or a proton at each O, or a hydride beside each metal atom, relaxed, undid that and relaxed again, and kept any form that was over 0.04 eV lower with no O–O or metal–metal bond. A wider search can still find lower ones. A sputtered or ALD film isn't made so, and its structure may differ.", "known_errors": "An initial-state shift can have the wrong sign beside a defect: in our first 450 or so defects, r²SCAN's hole added 0.4 to 1.0 eV at a hydroxyl, and took 0.3 to 1.0 eV from a metal with trapped electrons, 0.2 ± 0.1 from a hydride's metal and 0.1 ± 0.2 from an O beside a vacancy. Beside a charged defect that was alone, with no free carriers, the shifts would be roughly 0.2 eV higher for each positive charge and lower for each negative one, which can be 100% of them, and that isn't added. The few drawn atoms leave the zero of the shifts with a hole unsure by about 0.04 eV, or 8% of a shift of 0.5 eV. In five defects' cells, a cutoff of 600 eV or four k-points moved r²SCAN's shifts by at most 0.01 eV, or 2% of their mean size. Between gases, such shifts were within about 5% of those of PySCF with all electrons, though each metal had only two or three gases. No larger cell was tried, and no second code has repeated a film.", "lab_check": "Against hydroxyls' measured O 1s shifts in eight crystalline hydroxides and oxyhydroxides, r²SCAN's were 14% (0.16 eV) off on average, mostly too small, which passes our bar of 25%. LAK's and HSE06's were 12% off. In amorphous InGaZnO₄, ZnGa₂O₄ and ZnAl₂O₄, seven separations of O 1s from a metal's line, less the same in that metal's own oxide, were 92% (0.23 eV) off in r²SCAN, which misses that bar, though the sources themselves scatter by 0.1 to 0.3 eV. The shifts of metal–metal bonds in GaSe and InSe had the right sign and were 33% too small, but are too few for a test. No shift at a vacancy or a hydride was checked.", "series": "XPS shifts: added H atoms in amorphous In–Ga oxide (In:Ga = 3:1)", "cell": {"name": "cell 7, site 156", "atoms_with_no_defect": "In54 Ga18 O108", "side_Å": 13.26, "film's_density_g/cm³": 6.51}, "charge": "−1", "hydrogen_is": "a hydroxyl", "atoms_within_4_Å_of_the_defect_or_described_below,_by_their_numbers_in_this_cell,_xyz_in_Å": "H 180: 0.00 0.00 0.00; O 154: -0.49 0.51 0.73; O 156: 0.79 -0.81 -1.08; In 50: -0.47 -1.29 2.08; O 161: 0.40 2.17 -1.18; In 21: -1.76 1.59 -0.83; In 14: 2.12 0.92 -1.20; O 166: 1.50 -1.85 1.50; In 7: 0.63 2.56 1.01; O 114: 2.37 1.34 0.94; O 126: -1.47 0.47 -2.66; In 49: 2.17 -2.28 -0.42; In 20: 0.18 -1.02 -3.06; O 73: -3.25 0.28 -0.08; O 164: -1.93 -2.42 1.16; In 9: 2.60 -0.30 2.34; O 153: 0.67 -0.24 3.50; O 121: -2.01 0.00 3.00; O 170: -1.56 3.33 0.50; Ga 66: -3.28 0.38 1.76; In 19: -1.93 -3.18 -0.79; O 116: 3.67 -0.48 -0.96; O 82: -1.62 -2.24 -2.69; O 86: 2.04 0.16 -3.33; O 124: -0.25 2.68 2.91; O 133: 0.75 -3.80 -0.94; In 42: -2.87 -5.84 -0.38", "about_this_form": ["Its H is bonded as at charge +1, and metals nearby trap the two further electrons. Except in Ga-rich films with no In, such forms nearly always lie over their site's form at +1 in HSE06, even with the Fermi level at the conduction edge.", "The film doesn't go back once this defect is undone, so its changes include a lasting rearrangement."], "atoms": [{"line": "O 1s of atom 154", "is": "a hydroxyl's O", "neighbours_(and_how_many_O_each_metal_has)": "In at 2.25 Å (5 O), In at 2.28 Å (6 O), In at 2.36 Å (7 O); H at 1.013 Å", "from_the_defect_Å": 1.01, "in_the_perfect_film": "In at 2.11 Å (6 O), In at 2.14 Å (5 O), In at 2.15 Å (6 O), In at 2.58 Å (7 O)", "moved_from_there_Å": 0.38, "initial-state_shift_in_r²SCAN_eV": 0.05, "of_which_the_change_from_the_perfect_film_eV": 0.51, "shift_with_the_hole_eV": {"r²SCAN": 0.5, "LAK": 0.61, "HSE06": 0.49}}, {"line": "In 3d of atom 19", "is": "a metal with a share of the trapped electrons", "neighbours": "O at 2.09, 2.15 and 2.32 Å; nearest metal In at 2.85 Å", "from_the_defect_Å": 3.81, "in_the_perfect_film": "O at 2.03, 2.10, 2.13, 2.40, 2.45 and 2.51 Å; nearest metal In at 3.29 Å", "moved_from_there_Å": 0.82, "s_electrons_gained_in_r²SCAN": 0.19, "initial-state_shift_in_r²SCAN_eV": 0.48, "of_which_the_change_from_the_perfect_film_eV": 0.08, "shift_with_the_hole_eV": {"r²SCAN": -0.13, "LAK": -0.12, "HSE06": -0.15}}, {"line": "In 3d of atom 42", "is": "a metal with a share of the trapped electrons", "neighbours": "O at 2.06, 2.09, 2.11 and 2.25 Å; nearest metal In at 2.85 Å", "from_the_defect_Å": 6.52, "in_the_perfect_film": "O at 2.05, 2.08, 2.11, 2.12 and 2.24 Å; nearest metal Ga at 3.15 Å", "moved_from_there_Å": 0.08, "s_electrons_gained_in_r²SCAN": 0.06, "initial-state_shift_in_r²SCAN_eV": 0.05, "of_which_the_change_from_the_perfect_film_eV": 0.25, "shift_with_the_hole_eV": {"r²SCAN": -0.4, "LAK": -0.47, "HSE06": -0.43}}], "other_atoms_within_4_Å": {"columns": "the atom (and its neighbours), its distance from the defect in Å, its initial-state shift in r²SCAN, and the change in that from the perfect film, in eV", "rows": ["O 156 (In3, was In4) 1.56 -0.56 -0.48", "In 50 (5 O) 2.49 -0.12 0.14", "O 161 (In4, was In3Ga) 2.51 -0.52 -0.29", "In 21 (6 O) 2.51 -0.14 -0.06", "In 14 (6 O, was 7 O) 2.60 -0.66 -0.84", "O 166 (In3) 2.82 -0.51 -0.06", "In 7 (7 O, was 6 O) 2.82 -0.13 0.01", "O 114 (In4) 2.88 0.00 -0.04", "O 126 (In3Ga, was In4) 3.07 0.03 -0.33", "In 49 (6 O) 3.18 -0.74 -0.16", "In 20 (6 O, was 5 O) 3.23 -0.22 -0.27", "O 73 (InGa2) 3.26 -0.20 0.17", "O 164 (In3) 3.31 -0.10 -0.12", "In 9 (6 O) 3.51 -0.41 -0.34", "O 153 (In4) 3.57 -0.09 0.03", "O 121 (In3Ga) 3.62 0.07 0.07", "O 170 (In3Ga) 3.71 0.40 -0.08", "Ga 66 (4 O) 3.74 -0.17 0.21", "O 116 (In4) 3.82 -0.20 -0.20", "O 82 (In4) 3.86 0.37 0.71", "O 86 (In4) 3.90 -0.09 -0.33", "O 124 (In4) 3.96 0.10 0.05", "O 133 (In3, was In4) 3.99 0.08 -0.28"]}, "initial-state_shifts_in_r²SCAN_of_the_cell's_107_O_other_than_a_hydroxyl's": {"mean_change_from_the_perfect_film_of_the_15_within_4_Å_eV": -0.08, "greatest_eV": {"here": 0.68, "at_the_same_sites_in_the_perfect_film": 0.94}, "number_over_+0.8_eV": {"here": 0, "at_the_same_sites_in_the_perfect_film": 2}}, "rough_addition_to_the_shifts_beside_the_defect_if_it_were_alone,_with_no_background_or_free_carriers,_as_a_point_charge_in_the_film's_calculated_static_permittivity_eV": -0.17, "mean_seconds_for_one_hole_on_16_vCPUs,_with_the_last_two_starting_from_r²SCAN's_orbitals": {"the start in PBEsol": 320, "r²SCAN": 487, "LAK": 706, "HSE06": 2907}, "run_times": ["r²SCAN ground state, with core levels and field gradients, in VASP, 2 runs (180 to 181 atoms): 654 to 666 s each on 16 vCPUs (AMD EPYC, Intel Xeon).", "single points with a core hole in r²SCAN, then LAK, then HSE06, in VASP, 3 runs (181 atoms): 4,055 to 4,684 s each on 16 vCPUs (AMD EPYC, Intel Xeon).", "LAK ground state, with core levels and field gradients, in VASP (181 atoms): 828 s on 16 vCPUs (AMD EPYC).", "HSE06 ground state, with core levels and field gradients, in VASP (181 atoms): 3,627 s on 16 vCPUs (AMD EPYC)."]}